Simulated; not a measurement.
{"title": "Infrared bands before and after a step. Later ligand exchange, on amorphous InGaZnO₄ with 6.9 OH per nm²: first Si₂Cl₆ binds at O–H and loses Cl as HCl; and in this step the grafted group loses Cl as HCl to another O–H", "sort": "later ligand exchange", "process": "Steps of this sort occur in a precursor's half-cycle of atomic layer deposition. These molecules and this surface are one of many combinations that were calculated for comparison, and need not be a working process.", "equation": "O–H* + O–Si(SiCl₃)Cl₂* → (O)₂Si(SiCl₃)Cl* + HCl", "notation": "A star marks what is bound to the surface. The atoms before a grafted atom count the surface's hydrogens that its ligands have taken, and it may be bonded to more. SiCl₃ is trichlorosilyl.", "surface": "amorphous InGaZnO₄ with 6.9 OH per nm², carrying the product of O–H* + Si₂Cl₆ → O–Si(SiCl₃)Cl₂* + HCl. Its Si atom is bonded to one O of the face's own", "molecules": ["Si₂Cl₆, hexachlorodisilane (HCDS)", "HCl, hydrogen chloride"], "series": [{"series": "on several surfaces: first Si₂Cl₆ binds at X–H and loses Cl as HCl; and in this step the grafted group loses Cl as HCl to another X–H", "what_changes": "the surface", "here": "amorphous InGaZnO₄ with 6.9 OH per nm²"}, {"series": "on amorphous InGaZnO₄ with 6.9 OH per nm²: first a precursor of Si binds at O–H and loses Cl as HCl; and in this step the grafted group loses Cl as HCl to another O–H", "what_changes": "the rest of the precursor", "here": "Si₂Cl₆"}, {"series": "on amorphous InGaZnO₄ with 6.9 OH per nm²: Si₂Cl₆ loses one Cl after another, the first as it arrives from the gas", "what_changes": "the number of ligands already lost", "here": 1}], "method": {"structures": "The slab was cut from a glass that the learned potential PET-MAD-S 1.6 quenched from the melt, and that r²SCAN+rVV10 relaxed to zero stress. Its lower part is held, and carries three split water molecules. That potential placed the water, and annealed the slab, and r²SCAN+rVV10 then chose among several forms. This is one patch of 1.2 nm² of one glass, whose sites differ from each other and from other patches'. A learned potential (or in a few steps a rule) proposed the step's product, and r²SCAN+rVV10 in our DFT code relaxed it and the surface before the step. Lower forms may exist. The periodic cell is 10.83 by 10.76 Å at 88°, with about 10 Å of vacuum along z. For this record each method relaxed all but the 49 held atoms again, in that same cell, by our quasi-Newton optimiser on VASP's forces, to 0.015 eV/Å unless a doubt says otherwise.", "dft": "Plane-wave PAW DFT in VASP 6.6.1, with a cutoff of 520 eV, the Γ point alone, Gaussian smearing of 0.01 eV, a dipole correction, and no spin unless a note says so. A value is r²SCAN+rVV10's unless it names another method.", "vibrations": "Each method's force constants are from central differences of its forces, at ±0.03 Å, or ±0.015 Å for an H on C, N, O, F or another H. Only the atoms whose positions are listed move: the added and the reacting groups, some other groups whose bond to H the step stretches, shortens or turns, and some of the atoms that hold them. The others are held in place, and atoms that a translation of the slab relates share their constants.", "bands": "A band gathers nearby modes with one assignment, and gives their summed intensity and their mean wavenumber, weighted by the intensities of r²SCAN+rVV10's modes. Another method's modes, and those with every moving H replaced by D, are matched by overlap, and left out where that is poor. Modes under 300 cm⁻¹ aren't given, nor the slab's own, nor most that are dark because like groups move out of phase. A band's coupling is the kinetic energy that the held neighbours would have as free masses, as a share of its own. It's stated from 4%, where the band is less sure, and the band is left out from 8%, or from 30% for a ligand's own motion. Some that are given still lie among the slab's own phonons, and would mix with them.", "assignments": "Our code makes the assignments, by each bond's share of the potential energy and the bends' kinetic energies. Shares are rough for bends, and for bonds in a ring or a bridge, so a name with a share under half is unsure too. “On” lists a group's bonded neighbours, and a dash says nothing of a bond's order. Symmetric and antisymmetric compare a bridge's bonds to like atoms, and otherwise the like bonds of the atom that is named first. A skeletal bend changes the directions of the named atom's bonds to heavy atoms. Its share is scaled down above 1100 cm⁻¹, where such motion is mostly recoil. A group is called hydrogen-bonded if its H points towards a C, N, O or F within 2.2 Å, and weakly so within 2.6 Å. Those limits are 2.3 and 2.9 Å for a heavier chalcogen or halogen, and 1.8 and 2.05 Å for a hydride. A force constant is the Cartesian one between the bond's two atoms, along the bond, and not a valence one.", "intensities": "An intensity is the usual double-harmonic one, per mole of cells, for only the named directions of the field. The normal one is from the slope of the whole cell's dipole, so it includes the slab's screening, and is that for a field in the vacuum. That slope is found from the forces in fields of ±0.1 V/Å in PBEsol, and otherwise from the displacements. The in-plane one sums both directions, from PBEsol's Born charges by perturbation theory, with no dipole correction. These are rough on so few k-points, and what their sum misses zero by is taken off the slab's own heavy atoms.", "anharmonicity": "“With anharmonicity” is an estimate for stretches of H, which takes each bond as a Morse oscillator whose exponent is from DFT's forces at ±0.06 Å, with one exponent for all of a carbon's H. It's rough for hydrogen-bonded groups."}, "known_errors": ["Against 27 measured bands of groups on oxides and nitrides, mostly as powders or films, r²SCAN+rVV10's wavenumbers (with anharmonicity for stretches of H, and otherwise harmonic) are a median 1.5% off, or 27 cm⁻¹, with 11 too high. 25 are within 6%, and the worst is 9% off. Of 24 differences of 20 cm⁻¹ or more between like bands, 19 have the right sign, and their median error is 60%. 2 more measured bands couldn't be matched with a calculated one. 1 hadn't finished, and couldn't turn the verdict. That missed our marks, which were a median of 2.5%, nine in ten within 6%, four signs in five, and differences to 50%.", "Intensities weren't checked on surfaces. In 21 measured bands of 8 small gases, r²SCAN+rVV10's are a median 18% off, and lie between 0.7 and 1.6 times the measured ones, which are themselves unsure by 10 to 20%.", "On 10 structures, letting one more shell of atoms move moved the bands above 1200 cm⁻¹ by a median of under 0.1% (at most 0.9%), and moved or split the lower ones by a median 0.7% (at most 7.4%). The former's intensities of over 10 km/mol changed by a median of under 1% (at most 87%).", "On 10 structures, a cutoff of 800 eV with finer grids (or on a metal a finer k-mesh and semicore shells) moved the bands above 1200 cm⁻¹ by a median 0.4% (at most 0.9%), and moved or split the lower ones by a median 0.2% (at most 2.1%). The former's intensities of over 10 km/mol changed by a median 3% (at most 25%).", "Wavenumbers are unscaled, and are for this one structure at rest, with its periodic images moving in phase. Overtones, Fermi resonances, line widths, temperature, other conformers and sites, and coupling to groups that are held are all left out."], "before_the_step": {"moving_atoms": "Ga₂Si₂H₂O₃Cl₅", "modes_given": "13 of 42", "bands": [{"assignment": "O–H stretch of OH on Ga", "at": "O97", "modes": 1, "harmonic_per_cm": {"r²SCAN+rVV10": 3793, "rev-vdW-DF2": 3660, "PBEsol": 3694}, "with_anharmonicity_per_cm": 3607, "harmonic_with_D_per_cm": 2762, "bond_Å": {"r²SCAN+rVV10": 0.963, "rev-vdW-DF2": 0.974, "PBEsol": 0.973}, "force_constant_eV_per_Å2": 49.6}, {"assignment": "O–H stretch of weakly hydrogen-bonded OH on Ga and In", "at": "O76", "modes": 1, "harmonic_per_cm": {"r²SCAN+rVV10": 3711, "rev-vdW-DF2": 3583, "PBEsol": 3535}, "with_anharmonicity_per_cm": 3515, "harmonic_with_D_per_cm": 2701, "bond_Å": {"r²SCAN+rVV10": 0.967, "rev-vdW-DF2": 0.978, "PBEsol": 0.982}, "force_constant_eV_per_Å2": 47.2, "hydrogen_bond": "2.52 Å from H to Cl"}, {"assignment": "Si–O stretch of O on Ga and Si", "at": "O66", "modes": 1, "harmonic_per_cm": {"r²SCAN+rVV10": 1053, "rev-vdW-DF2": 1001, "PBEsol": 1043}, "harmonic_with_D_per_cm": 1053, "bond_Å": {"r²SCAN+rVV10": 1.589, "rev-vdW-DF2": 1.605, "PBEsol": 1.597}, "force_constant_eV_per_Å2": 33.6}, {"assignment": "bend of OH on Ga and In", "at": "O76", "modes": 1, "harmonic_per_cm": {"r²SCAN+rVV10": 991, "rev-vdW-DF2": 959, "PBEsol": 961}, "harmonic_with_D_per_cm": 742, "normal_intensity_km_per_mol": {"r²SCAN+rVV10": 1.3, "rev-vdW-DF2": 1.2, "PBEsol": 0.3}}, {"assignment": "bend of OH on Ga", "at": "O97", "modes": 1, "harmonic_per_cm": {"r²SCAN+rVV10": 864, "rev-vdW-DF2": 848, "PBEsol": 835}}, {"assignment": "Ga–O stretch of OH on Ga", "at": "O97", "modes": 1, "harmonic_per_cm": {"r²SCAN+rVV10": 632, "rev-vdW-DF2": 597, "PBEsol": 602}, "harmonic_with_D_per_cm": 599, "bond_Å": {"r²SCAN+rVV10": 1.825, "rev-vdW-DF2": 1.838, "PBEsol": 1.827}, "force_constant_eV_per_Å2": 16.1}, {"assignment": "symmetric Si–Cl stretch of Cl on Si", "at": "Cl106 Cl110", "share_percent": 46, "mixed_with": "Si–Si stretch of Si on three Cl and Si (34%)", "modes": 1, "harmonic_per_cm": {"r²SCAN+rVV10": 609, "rev-vdW-DF2": 586, "PBEsol": 593}, "harmonic_with_D_per_cm": 613, "bond_Å": {"r²SCAN+rVV10": 2.053, "rev-vdW-DF2": 2.067, "PBEsol": 2.057}, "force_constant_eV_per_Å2": 14.1}, {"assignment": "Ga–O stretch of O on Ga and Si", "at": "O66", "share_percent": 39, "mixed_with": "antisymmetric Si–Cl stretch of Cl on Si (22%)", "modes": 1, "harmonic_per_cm": {"r²SCAN+rVV10": 577, "rev-vdW-DF2": 559}, "harmonic_with_D_per_cm": 575, "bond_Å": {"r²SCAN+rVV10": 1.814, "rev-vdW-DF2": 1.83, "PBEsol": 1.809}, "force_constant_eV_per_Å2": 15.3}, {"assignment": "antisymmetric Si–Cl stretch of Cl on Si", "at": "Cl106 Cl108 Cl109 Cl111", "share_percent": 78, "modes": 3, "harmonic_per_cm": {"r²SCAN+rVV10": 568, "rev-vdW-DF2": 549, "PBEsol": 560}, "range_per_cm": [548, 579], "by_field_per_cm": {"normal": 572, "in_plane": 567}, "harmonic_with_D_per_cm": 566, "bond_Å": {"r²SCAN+rVV10": 2.051, "rev-vdW-DF2": 2.064, "PBEsol": 2.053}, "force_constant_eV_per_Å2": 14.4}, {"assignment": "symmetric Si–Cl stretch of Cl on Si", "at": "Cl106 Cl108 Cl109 Cl110 Cl111", "modes": 1, "harmonic_per_cm": {"r²SCAN+rVV10": 454, "rev-vdW-DF2": 437, "PBEsol": 439}, "harmonic_with_D_per_cm": 453, "bond_Å": {"r²SCAN+rVV10": 2.056, "rev-vdW-DF2": 2.069, "PBEsol": 2.059}, "force_constant_eV_per_Å2": 13.9}, {"assignment": "symmetric Si–Cl stretch of Cl on Si", "at": "Cl106 Cl108 Cl110", "share_percent": 39, "mixed_with": "skeletal bend at Si on two Cl, O and Si (25%)", "modes": 1, "harmonic_per_cm": {"r²SCAN+rVV10": 368, "rev-vdW-DF2": 354, "PBEsol": 343}, "harmonic_with_D_per_cm": 366, "bond_Å": {"r²SCAN+rVV10": 2.054, "rev-vdW-DF2": 2.068, "PBEsol": 2.06}, "force_constant_eV_per_Å2": 14.1}], "strongest_left_out_for_their_coupling": ["bend of OH on Ga and In", "Ga–O stretch of OH on Ga and In", "torsion of OH on Ga", "In–O stretch of OH on Ga and In"], "agreement": "rev-vdW-DF2's wavenumbers lie a mean 3.7% below r²SCAN+rVV10's, and it agrees on the order of 15 of 15 pairs of bands 20 to 200 cm⁻¹ apart. PBEsol's wavenumbers lie a mean 3.4% below r²SCAN+rVV10's, and it agrees on the order of 12 of 12 pairs of bands 20 to 200 cm⁻¹ apart.", "positions_Å": "O66 7.41 5.98 16.75; O76 3.63 3.08 15.05; Ga81 8.57 6.39 15.42; Ga83 6.95 9.21 14.36; O97 5.71 9.28 15.69; H98 5.69 10.14 16.13; H104 3.82 3.71 15.76; Si105 5.84 6.11 16.95; Cl106 3.55 8.85 17.93; Si107 5.28 7.88 18.40; Cl108 5.00 7.05 20.25; Cl109 6.83 9.21 18.64; Cl110 4.88 6.20 15.13; Cl111 5.10 4.39 17.82"}, "after_the_step": {"moving_atoms": "Ga₂Si₂HO₃Cl₄", "modes_given": "12 of 36", "bands": [{"assignment": "O–H stretch of weakly hydrogen-bonded OH on Ga and In", "at": "O76", "modes": 1, "harmonic_per_cm": {"r²SCAN+rVV10": 3715, "rev-vdW-DF2": 3577, "PBEsol": 3628}, "with_anharmonicity_per_cm": 3523, "harmonic_with_D_per_cm": 2704, "bond_Å": {"r²SCAN+rVV10": 0.968, "rev-vdW-DF2": 0.979, "PBEsol": 0.977}, "force_constant_eV_per_Å2": 47.3, "hydrogen_bond": "2.58 Å from H to Cl"}, {"assignment": "antisymmetric Si–O stretch of O on Ga and Si", "at": "O66 O97", "modes": 1, "harmonic_per_cm": {"r²SCAN+rVV10": 1014, "rev-vdW-DF2": 972, "PBEsol": 996}, "harmonic_with_D_per_cm": 1014, "bond_Å": {"r²SCAN+rVV10": 1.607, "rev-vdW-DF2": 1.622, "PBEsol": 1.619}, "force_constant_eV_per_Å2": 30.0}, {"assignment": "bend of OH on Ga and In", "at": "O76", "modes": 1, "harmonic_per_cm": {"r²SCAN+rVV10": 974, "rev-vdW-DF2": 948, "PBEsol": 942}, "harmonic_with_D_per_cm": 731}, {"assignment": "symmetric Si–O stretch of O on Ga and Si", "at": "O66 O97", "share_percent": 75, "mixed_with": "Ga–O stretch of O on Ga and Si (17%)", "modes": 1, "harmonic_per_cm": {"r²SCAN+rVV10": 942, "rev-vdW-DF2": 900, "PBEsol": 939}, "harmonic_with_D_per_cm": 943, "bond_Å": {"r²SCAN+rVV10": 1.607, "rev-vdW-DF2": 1.622, "PBEsol": 1.618}, "force_constant_eV_per_Å2": 30.0}, {"assignment": "Si–Cl stretch of Cl on Si", "at": "Cl109", "share_percent": 38, "mixed_with": "Si–Si stretch of Si on three Cl and Si (36%)", "modes": 1, "harmonic_per_cm": {"r²SCAN+rVV10": 603, "rev-vdW-DF2": 581}, "harmonic_with_D_per_cm": 603, "bond_Å": {"r²SCAN+rVV10": 2.042, "rev-vdW-DF2": 2.057, "PBEsol": 2.074}, "force_constant_eV_per_Å2": 15.6}, {"assignment": "Ga–O stretch of O on Ga and Si", "at": "O66", "share_percent": 75, "modes": 1, "harmonic_per_cm": {"r²SCAN+rVV10": 595, "rev-vdW-DF2": 571, "PBEsol": 571}, "harmonic_with_D_per_cm": 595, "bond_Å": {"r²SCAN+rVV10": 1.817, "rev-vdW-DF2": 1.828, "PBEsol": 1.806}, "force_constant_eV_per_Å2": 15.2}, {"assignment": "antisymmetric Si–Cl stretch of Cl on Si", "at": "Cl106 Cl108 Cl109", "share_percent": 71, "modes": 2, "harmonic_per_cm": {"r²SCAN+rVV10": 575, "rev-vdW-DF2": 554, "PBEsol": 563}, "range_per_cm": [568, 582], "harmonic_with_D_per_cm": 574, "bond_Å": {"r²SCAN+rVV10": 2.048, "rev-vdW-DF2": 2.062, "PBEsol": 2.054}, "force_constant_eV_per_Å2": 14.9}, {"assignment": "Ga–O stretch of O on Ga and Si", "at": "O97", "share_percent": 58, "mixed_with": "antisymmetric Si–Cl stretch of Cl on Si (31%)", "modes": 1, "harmonic_per_cm": {"r²SCAN+rVV10": 556, "rev-vdW-DF2": 530}, "harmonic_with_D_per_cm": 556, "bond_Å": {"r²SCAN+rVV10": 1.85, "rev-vdW-DF2": 1.864, "PBEsol": 1.83}, "force_constant_eV_per_Å2": 12.5}, {"assignment": "bend of OH on Ga and In", "at": "O76", "share_percent": 51, "coupling_percent": 6, "modes": 1, "harmonic_per_cm": {"r²SCAN+rVV10": 485, "rev-vdW-DF2": 473, "PBEsol": 434}}, {"assignment": "Si–Cl stretch of Cl on Si", "at": "Cl111", "share_percent": 41, "mixed_with": "skeletal bend at Si on Cl, two O and Si (28%)", "modes": 1, "harmonic_per_cm": {"r²SCAN+rVV10": 456, "rev-vdW-DF2": 440}, "harmonic_with_D_per_cm": 459, "normal_intensity_km_per_mol": {"r²SCAN+rVV10": 1.6, "rev-vdW-DF2": 0.2}, "bond_Å": {"r²SCAN+rVV10": 2.114, "rev-vdW-DF2": 2.127, "PBEsol": 2.092}, "force_constant_eV_per_Å2": 9.5}, {"assignment": "symmetric Si–Cl stretch of Cl on Si", "at": "Cl106 Cl108 Cl109", "share_percent": 45, "mixed_with": "skeletal bend at Si on Cl, two O and Si (22%)", "coupling_percent": 6, "modes": 1, "harmonic_per_cm": {"r²SCAN+rVV10": 426, "rev-vdW-DF2": 410, "PBEsol": 413}, "harmonic_with_D_per_cm": 434, "bond_Å": {"r²SCAN+rVV10": 2.048, "rev-vdW-DF2": 2.063, "PBEsol": 2.052}, "force_constant_eV_per_Å2": 14.9}], "strongest_left_out_for_their_coupling": ["Ga–O stretch of OH on Ga and In", "In–O stretch of OH on Ga and In", "skeletal bend at Ga on four O"], "agreement": "rev-vdW-DF2's wavenumbers lie a mean 3.7% below r²SCAN+rVV10's, and it agrees on the order of 22 of 22 pairs of bands 20 to 200 cm⁻¹ apart. PBEsol's wavenumbers lie a mean 3.4% below r²SCAN+rVV10's, and it agrees on the order of 9 of 9 pairs of bands 20 to 200 cm⁻¹ apart.", "positions_Å": "O66 7.26 6.40 16.60; O76 3.63 3.15 15.06; Ga81 8.56 6.42 15.33; Ga83 7.03 9.14 14.34; O97 6.09 8.77 15.88; H104 3.71 3.94 15.62; Si105 5.91 7.25 16.39; Cl106 2.78 8.21 17.81; Si107 4.48 7.13 18.22; Cl108 3.92 5.18 18.51; Cl109 5.28 7.83 19.96; Cl111 4.78 6.19 14.95"}, "difference_spectrum": {"about": "r²SCAN+rVV10's harmonic spectrum of the moving groups alone, after the step less before, for a field along the normal, with Gaussian lines 20 cm⁻¹ wide at half height. These are its largest peaks above 1120 cm⁻¹ that come from the bands given, each as the km/mol of one line of the same height. A band that only shifts makes a loss beside a gain, though one of the two can be too low or too weak to be listed. Gases aren't included. Nor are any groups that were held, whose intensities can change by as much or more, as an adsorbate screens or turns them.", "peaks": [{"per_cm": 3793, "mostly": "O–H stretch of OH on Ga"}, {"per_cm": 3709, "mostly": "O–H stretch of weakly hydrogen-bonded OH on Ga and In"}], "held_groups": "By PBEsol's forces in fields of ±0.1 V/Å, and with each bond as a local mode, the held bonds' stretches' summed normal intensity goes from 102 to 192 km/mol for 5 O–H."}, "notes": ["In PBEsol's structure after the step, bonds point up to 60° away from their directions in r²SCAN+rVV10's (most of all Si107–Cl109), so the two methods' values are for different conformers."], "run_times": ["r²SCAN+rVV10 relaxation in VASP, after a rough warm-up in PBEsol, 2 runs (109 to 111 atoms): 2,996 to 3,042 s each on 32 vCPUs (AMD EPYC).", "r²SCAN+rVV10 force constants and dipole derivatives by finite differences in VASP, after a rough warm-up in PBEsol, 11 runs (109 to 111 atoms): 2,670 to 9,708 s each on 32 vCPUs (AMD EPYC, Intel Xeon).", "rev-vdW-DF2 relaxation in VASP, after a rough warm-up in PBEsol, 2 runs (109 to 111 atoms): 3,283 to 6,050 s each on 16 vCPUs (AMD EPYC).", "rev-vdW-DF2 force constants and dipole derivatives by finite differences in VASP, after a rough warm-up in PBEsol, 9 runs (109 to 111 atoms): 1,699 to 12,853 s each on 16 vCPUs (AMD EPYC).", "PBEsol relaxation in VASP, after a rough warm-up in PBEsol, 3 runs (109 to 111 atoms): 1,518 to 7,203 s each on 16 vCPUs (AMD EPYC, Intel Xeon).", "PBEsol force constants and dipole derivatives by finite differences in VASP, after a rough warm-up in PBEsol, 9 runs (109 to 111 atoms): 1,287 to 7,968 s each on 16 vCPUs (AMD EPYC).", "PBEsol Born charges by perturbation theory in VASP, after a rough warm-up in PBEsol, 2 runs (109 to 111 atoms): 5,363 to 10,684 s each on 16 vCPUs (AMD EPYC, Intel Xeon).", "PBEsol forces in two fields along the normal in VASP, after a rough warm-up in PBEsol, 2 runs (109 to 111 atoms): 873 to 1,208 s each on 16 vCPUs (AMD EPYC)."]}